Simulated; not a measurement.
{"formula": "AuTl5Sb2", "space_group": "R-3m", "property": "band gap", "method": {"name": "HSE06, without phonons or spin–orbit coupling, but for the values that name the coupling", "program": "dft", "known_error": "In our tests HSE06 closed several narrow gaps, of up to 0.3 eV, and an optical one of 0.75 eV. A zero can also be false where the real crystal has a lower symmetry."}, "values": {"band_gap_eV": 0.0, "band_gap_with_spin_orbit_eV": 0.0}, "structure": {"cell": {"a": 5.51, "c": 26.106}, "sites": [["Au", "3a", 0, 0, 0], ["Tl", "3b", 0, 0, 0.5], ["Tl", "6c", 0, 0, 0.2321], ["Tl", "6c", 0, 0, 0.3658], ["Sb", "6c", 0, 0, 0.1021]], "relaxed_in": "r²SCAN+rVV10", "starting_structure": "a calculated one from the Open Quantum Materials Database"}, "ground_state": {"method": "r²SCAN+rVV10", "program": "dft", "energy_above_hull_meV_per_atom": 34, "band_gap_eV": 0.0, "band_gap_with_spin_orbit_eV": 0.0, "magnetic_order": "none"}, "notes_on_the_results": {"notes": ["When HSE06 is made self-consistent with spin–orbit coupling, there is still no gap."]}, "run_times": {"this_property": ["HSE06 single point with band energies (8 atoms, 64 k-points, bands at 11 k-points): 18 s on 16 vCPUs (Intel Xeon 6975P-C).", "r²SCAN+SOC single point with band energies (8 atoms, 108 k-points, with a search for the band edges over many further k-points): 39 s on 16 vCPUs (Intel Xeon).", "HSE06+SOC single point with band energies (8 atoms, 64 k-points, bands at 4 k-points): 4.9 min on 32 vCPUs (Intel Xeon).", "r²SCAN single point, 2 runs (8 atoms): 6 s (49 k-points) and 19 s (500 k-points) on 4 vCPUs (Intel Xeon).", "r²SCAN single point with band energies (8 atoms, 196 k-points, bands at 98 k-points): 32 s on 4 vCPUs (Intel Xeon).", "Together these used 2.9 vCPU-hours."]}}